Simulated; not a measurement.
{"formula": "Mg2InSbO6", "space_group": "R3", "property": "refractive index and optical absorption", "method": {"name": "r²SCAN by independent particles, moved to HSE06's gap, without excitons, local fields, phonons or spin–orbit coupling", "program": "dft", "known_error": "In our tests on 54 crystals with direct gaps over 1.2 eV, it missed the refractive index measured below the gap by 3% on average, while Abbe numbers were about a quarter too high, and absorption near the edge was often only half the measured."}, "notes": ["If p, d or f levels of Sb form a band edge, spin–orbit coupling mixes them, which can shrink the spread between polarisations.", "The remaining notes are on the crystal's structure and ground state.", "The gap in r²SCAN is typically 20 to 30% too narrow, by our tests."], "values": {"refractive_index_at_long_wavelengths": 1.87, "electronic_permittivity": 3.49, "refractive_index_at_589_nm": 1.9, "refractive_index_at_589_nm_by_polarisation": {"across c": 1.91, "along c": 1.89}, "birefringence_at_long_wavelengths": 0.022, "birefringence_at_589_nm": 0.022, "abbe_number": 36, "onset_of_direct_absorption_at_1_per_μm_eV": 4.26, "onset_above_band_gap_eV": 0.19, "onset_of_direct_absorption_at_10_per_μm_eV": 4.99, "direct_absorption_at_589_nm_per_μm": 0, "efficiency_of_an_ideal_solar_cell_0.5_μm_thick_by_direct_absorption_percent": 0.0}, "structure": {"cell": {"a": 5.248, "c": 14.098}, "sites": [["Mg", "3a", 0, 0, 0], ["Mg", "3a", 0, 0, 0.4945], ["In", "3a", 0, 0, 0.2109], ["Sb", "3a", 0, 0, 0.7011], ["O", "9b", 0.0105, 0.7154, 0.6064], ["O", "9b", 0.0281, 0.345, 0.7673]], "relaxed_in": "r²SCAN", "starting_structure": "a calculated one, made by putting other elements into a structure from the Materials Project or the Crystallography Open Database and relaxing it with the learned potential PET-OMat"}, "ground_state": {"method": "r²SCAN", "program": "dft", "energy_above_hull_meV_per_atom": 0, "magnetic_order": "none"}, "notes_on_the_results": {"notes": ["Every transition is moved up by 0.98 eV, which makes the least direct gap 4.18 eV, as in HSE06. The band gap in HSE06 is 4.07 eV, and without phonons nothing is absorbed between the two.", "The transition across r²SCAN's least direct gap, at Γ, is allowed: its Kane energy 2|p|²/m is 1.32 eV, as a mean over polarisations (2.0 across c and 0.00 along c). That is summed over the 2 transitions within about 0.03 eV of the lowest.", "Some polarisation reaches 1 per μm at 4.22 eV, and at 4.34 eV all of them do, a spread of 0.12 eV. By axis, it is first reached at 4.22 eV across c and 4.34 eV along c.", "Up to 11 eV, the mean ε₂, smoothed, has peaks of 2.1 at 6.7 eV, 2.6 at 8.2 eV and 5.0 at 10.6 eV.", "The onsets share the error of HSE06's gap. In our tests on crystals other than halides to which it gave 4 to 6 eV, HSE06 missed 14 measured band gaps by 0.4 eV on average, nearly always too narrow, and 28 edges of absorption by as much, either way."]}, "run_times": {"this_property": ["HSE06 single point with band energies (10 atoms, 4×4×4 k-mesh, bands at 2 k-points): 26 s on 16 vCPUs (AMD EPYC).", "r²SCAN single point with independent-particle optics, 2 runs (10 atoms, 162 k-points): 11 s (1 k-point for the optics, 16 empty bands) and 14 min (27 empty bands) on 4 vCPUs (AMD EPYC).", "Together these used 64 vCPU-minutes."]}}